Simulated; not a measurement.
{"formula": "Zr2Co2Ni", "space_group": "C2/c", "property": "relaxed structure and formation energy", "method": {"name": "r²SCAN", "program": "dft", "known_error": "On magnetic metals in our tests, it missed measured formation enthalpies by 0.08 eV per atom and volumes by 2% on average. Its competing phases and elements may have used any of our builds. Put on one zero, their energies agreed within 0.13 meV per atom in nine of ten, but about one magnetic run in fifty ended in another state."}, "notes": ["A learned potential took the relaxation's first steps, and DFT finished it. No distortion of lower symmetry was looked for, except any that an order of spins or orbitals brings, so the crystal may be unstable against one.", "The hull is built from a list of measured and predicted phases of these elements, in the same method. Most of those were relaxed by a learned potential and then loosely by DFT, which in a few left the potential's cell as it was.", "In our tests the cohesive energies of 22 transition metals missed by 0.4 eV per atom on average, and a compound carries its elements' errors in proportion.", "The states at the Fermi level are averaged over about 0.1 eV.", "The formation energy is relative to ω-Zr (lower in r²SCAN than its usual form), ferromagnetic fcc Co (lower in r²SCAN than its usual form) and ferromagnetic fcc Ni.", "Our list of phases has no other structure of this formula, so none was compared.", "r²SCAN puts the magnetic metals Cr, Fe and Co too low in energy beside many of their compounds, so one that has been made can seem unstable, most of all where that element is among its competing phases. In our tests, the formation energies of CoSb, Co₂P, Zr₂Co, HfCo₂, FeGe, FeSi and Cr₃Si lay about 0.1 to 0.2 eV per atom above measured ones, but those of Pt's alloys with Cr or Fe (CrPt₃, FePt, FePt₃ and Fe₃Pt) lay about as far below.", "r²SCAN can give a metal moments that are too large, or that the real one lacks, and can choose the wrong order."], "values": {"formation_energy_eV_per_atom": -0.194, "energy_above_hull_meV_per_atom": 143, "cohesive_energy_eV_per_atom": 5.29, "band_gap_eV": 0.0, "states_at_fermi_level_per_eV_per_atom": 0.84, "unenhanced_sommerfeld_coefficient_mJ_per_K2_per_mol_of_atoms": 1.98, "density_g_per_cm3": 7.96, "volume_Å3_per_atom": 14.98, "magnetic_order": "antiferromagnetic", "kind_of_order_is_decided_in_this_method": true, "net_moment_μB_per_formula_unit": 0.0, "dimensions_of_bonding": 3, "is_polar": false, "nearest_neighbours_Å": {"Co–Co": 2.29, "Co–Ni": 2.42, "Zr–Co": 2.63}, "neighbours": {"Zr": "6 Co at 2.63 to 2.82 Å, 4 Ni at 2.79 to 3.11 Å and 5 Zr at 3.14 to 3.36 Å", "Co": "2 Co at 2.29 and 2.70 Å, 2 Ni at 2.42 and 2.46 Å and 6 Zr at 2.63 to 2.82 Å", "Ni": "4 Co (2 at 2.42 and 2 at 2.46 Å) and 8 Zr at 2.79 to 3.11 Å [distorted icosahedron]"}, "lowest_mixture_of_other_formulas": [{"formula": "ZrCo", "space_group": "Pm-3m", "share_of_atoms": 0.62, "formation_energy_eV_per_atom": -0.318, "structure_is_from": "the Materials Project"}, {"formula": "ZrNi3", "space_group": "P6_3/mmc", "share_of_atoms": 0.267, "formation_energy_eV_per_atom": -0.441, "structure_is_from": "the Materials Project"}, {"formula": "Zr6Co23", "space_group": "Fm-3m", "share_of_atoms": 0.114, "formation_energy_eV_per_atom": -0.195, "structure_is_from": "the Materials Project"}], "energy_above_that_mixture_meV_per_atom": 143}, "structure": {"cell": {"a": 8.676, "b": 4.907, "c": 7.318, "beta": 105.98}, "sites": [["Zr", "8f", 0.1475, 0.1424, 0.1508], ["Co", "8f", 0.1349, 0.3622, 0.5024], ["Ni", "4e", 0, 0.6806, 0.25]], "relaxed_in": "r²SCAN", "before_relaxation": {"source": "a calculated one from the Alexandria database", "space_group": "C2/c", "cell": {"a": 8.829, "b": 4.989, "c": 7.145, "beta": 105.7}, "sites": [["Zr", "8f", 0.1495, 0.1352, 0.1519], ["Co", "8f", 0.131, 0.3684, 0.4998], ["Ni", "4e", 0, 0.689, 0.25]]}}, "run_times": {"relaxation_and_ground_state": ["The learned potential PET-OMat, first guess at the structure, which DFT may not use (10 atoms): 5 s on 4 vCPUs (AMD EPYC).", "r²SCAN single point, 2 runs (10 atoms): 11 s (240 k-points, light settings) and 12 s (72 k-points, spin-polarised) on 4 vCPUs (Intel Xeon).", "r²SCAN single point, 9 runs (spin-polarised): from 11 s (10 atoms, 240 k-points, light settings) to 1.9 min (40 atoms, 60 k-points, light settings) on 16 vCPUs, summing to 6.6 min.", "r²SCAN relaxation, 2 runs (spin-polarised, 8 steps): 30 s (10 atoms, 240 k-points) and 1.9 min (20 atoms, 140 k-points) on 16 vCPUs (Intel Xeon).", "r²SCAN single point, 5 runs (spin-polarised, light settings): from 53 s (20 atoms, 120 k-points) to 3.1 min (10 atoms, 240 k-points) on 16 vCPUs (Intel Xeon), summing to 9.2 min.", "r²SCAN single point with band energies (20 atoms, 288 k-points, bands at 227 k-points, spin-polarised): 3.9 min on 16 vCPUs (Intel Xeon).", "Together these used 5.9 vCPU-hours."]}}